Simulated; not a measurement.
{"formula": "Ra2YbSbO6", "space_group": "Fm-3m", "property": "electric field gradients and quadrupole couplings", "method": {"name": "r²SCAN", "program": "dft", "known_error": "In our tests on 74 crystals, none a known magnet or with a U, 83 quadrupole couplings lay typically 10% from the measured ones, but small ones can be far off, and in four salts with nearly degenerate d orbitals Fe's Mössbauer splittings were mostly 1.6 to 3 times too large."}, "notes": ["The gradients are for atoms at rest. Vzz is the tensor's principal value of largest size. A coupling is the size of eQVzz/h, for the isotope's tabulated quadrupole moment Q (Stone, IAEA, INDC(NDS)-0833, 2021).", "Spin–orbit coupling is left out, which can move the gradients at and beside Yb and Sb. In our tests it moved some heavy elements' by next to nothing, and Bi's in Bi₂Se₃ by over half.", "We haven't compared a gradient at Ra with measurement, so the known error doesn't cover it.", "The gradients are those of the magnetic state, whose order, uneven filling of the orbitals or slight distortion can give a site a gradient or an asymmetry that the structure's symmetry forbids. Where it makes a site's atoms differ, the largest is given. An NQR line leaves out the hyperfine field of that order, which would split it.", "The remaining notes are on the crystal's structure and ground state.", "Nearly all the compounds of Ra from which the hull is built are copies of like elements' compounds, so a missing competing phase is likelier than usual.", "r²SCAN binds trivalent Yb too weakly, by about 0.6 eV for each Yb atom beyond its usual error, and divalent YbCl₂ by 0.4, in our tests against measurement. It also puts Yb's filled 4f levels too high, which narrows the gap of a compound of divalent Yb or closes it.", "Beside the open 4f shell of trivalent Ce, Eu or Yb, the gap in r²SCAN usually opens at the 4f levels, and was 4 to 8 times too narrow in our tests on five oxides.", "r²SCAN can choose the wrong magnetic order, or give one to a crystal that really has none."], "caution": "The crystal's structure or ground state is in some doubt; see the notes after the results.", "values": {"sites": {"Ra": {"Vzz_1e21_V_per_m2": -0.147, "asymmetry": 0.02}, "Yb": {"Vzz_1e21_V_per_m2": null}, "Sb": {"Vzz_1e21_V_per_m2": -0.084, "asymmetry": 0.1, "isotope": "121Sb", "quadrupole_coupling_size_MHz": 1.1, "highest_NQR_line_MHz": 0.331}, "O": {"Vzz_1e21_V_per_m2": 8.05, "asymmetry": 0.04, "Vzz_axis": "along ⟨100⟩ (along its bonds to Sb and Yb)", "isotope": "17O", "quadrupole_coupling_size_MHz": 4.99, "highest_NQR_line_MHz": 1.5}}}, "structure": {"cell": {"a": 8.472}, "sites": [["Ra", "8c", 0.25, 0.25, 0.25], ["Yb", "4a", 0, 0, 0], ["Sb", "4b", 0.5, 0.5, 0.5], ["O", "24e", 0.2628, 0, 0]], "relaxed_in": "r²SCAN", "starting_structure": "a guess, made by putting other elements into another crystal's structure, with its cell estimated from like compounds, by learned potentials and a fit to DFT's volumes"}, "ground_state": {"method": "r²SCAN", "program": "dft", "energy_above_hull_meV_per_atom": 0, "magnetic_order": "antiferromagnetic", "kind_of_order_is_decided_in_this_method": false}, "notes_on_the_results": {"notes": ["In 10²¹ V/m², Vzz comes out as −2.35 (asymmetry 0.14) at Yb. That isn't given as a value, since the f shell may be partly filled, and this calculation can't be relied on for which of its orbitals are filled.", "Among the atoms of O, Vzz lies along 3 different directions.", "By Löwdin's projections, O's p orbital along the axis of Vzz holds 1.55 electrons, and the two across it 1.74 each on average. These counts move charge from anions to cations, so they compare only between sites with like neighbours, and to about 0.03 electron. In our tests an imbalance of under 0.2 electron followed the gradient poorly.", "The remaining notes are on the crystal's structure and ground state.", "The magnetic order is undecided, since the lowest states are too close to rank with confidence."]}, "run_times": {"this_property": ["r²SCAN single point with electric field gradients (20 atoms, 147 k-points, spin-polarised): 80 s on 16 vCPUs (Intel Xeon).", "r²SCAN single point (20 atoms, 147 k-points, spin-polarised): 1.7 min on 16 vCPUs (Intel Xeon).", "Together these used 49 vCPU-minutes."]}}